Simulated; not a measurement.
{"formula": "Hf2Fe3Ir", "space_group": "P6_3/mmc", "property": "magnetocrystalline anisotropy and orbital moments", "method": {"name": "r²SCAN with spin–orbit coupling, in the projected form, by second variation, summed by tetrahedra, without the spins' canting", "program": "dft", "known_error": "On 20 ferromagnetic metals in our tests, given their measured structures and orders, it had the measured easy direction for 16 and the anisotropy constant within a factor of two for 10, but another order can reverse its sign. r²SCAN has no unique form for spins that can tilt. On 60 random magnets with small cells, in the DFT code but with smearing, older PAW data and coarser k-meshes, the spin–orbit part in its multicollinear form, which we trust less, differed from the projected form's by a median of 21%, and had the other sign for 6."}, "notes": ["With so heavy an element, second variation can be a third off a self-consistent result.", "The anisotropy is for 0 K, and includes the dipolar energy. We haven't tested the orbital moments against measurements.", "The remaining notes are on the crystal's structure and ground state.", "r²SCAN puts the magnetic metals Cr, Fe and Co too low in energy beside many of their compounds, so one that has been made can seem unstable, most of all where that element is among its competing phases.", "r²SCAN can give a metal moments that are too large, or that the real one lacks, and can choose the wrong order."], "values": {"anisotropy_constant_MJ_per_m3": 2.6, "anisotropy_energy_meV_per_magnetic_atom": 0.48, "easy_axis": "c", "direction_is_clear_of_the_k_point_error": true, "orbital_moments_μB": {"spins along c": {"Hf": -0.009, "Fe": 0.065}, "spins along a": {"Hf": -0.015, "Fe": 0.086}}}, "structure": {"cell": {"a": 4.951, "c": 8.391}, "sites": [["Hf", "4f", "1/3", "2/3", 0.0644], ["Fe", "6h", 0.8281, 0.6562, 0.25], ["Ir", "2a", 0, 0, 0]], "relaxed_in": "r²SCAN", "starting_structure": "a calculated one from the Alexandria database"}, "ground_state": {"method": "r²SCAN", "program": "dft", "energy_above_hull_meV_per_atom": 38, "magnetic_order": "antiferromagnetic"}, "notes_on_the_results": {"notes": ["In the calculated order, spins are parallel out to 4.29 Å, and opposed in all of the Fe–Fe pairs at 4.45 Å and in none at 4.95 Å. The real crystal's pattern can be another.", "Spin–orbit coupling is added to the collinear state by second variation. In r²SCAN the spin moments within atomic spheres are Hf ±0.12, Fe ±2.44 μB.", "The easy axis is c. Spins at right angles to it, along a, cost 0.48 meV per magnetic atom more, so K = 2.60 MJ/m³, to within about 0.10 from the k-points and how they are summed.", "In meV per magnetic atom, the energy along a less that along c is made of +0.55 from spin–orbit coupling in second variation with smearing, +0.03 from removing the smearing and −0.10 from the dipolar fields between the atoms (without a sample's shape). Half the change in each element's spin–orbit energy is Hf −0.28, Fe +0.09, Ir +0.74. That splits what two elements cause together equally between them, and would add up to the first part if second order were exact.", "Orbital moments are means over a site's atoms, projected on orthogonalised (Löwdin) atomic orbitals, in second variation, and positive where parallel to the atom's spin.", "The dipolar part is summed over the spin density of the run without spin–orbit coupling. It leaves out each atom's field on itself, taking an atom to be all the points that lie nearest to it.", "In its projected form, r²SCAN sees the spin density only along the direction that is being tested, so a tilt of the spins away from that direction has no exchange field. Symmetry lets the spins cant when they lie along some of these directions. The projected form leaves out the energy of that canting, which can exceed the whole anisotropy, and reverse its sign.", "The finest k-mesh has 8,640 points. The directions' energies are summed on it by tetrahedra, which have no smearing but converge more slowly with the k-mesh. The density, the spin and orbital moments and the elements' shares have a Gaussian smearing of 0.1 eV. The PAW data and the cutoff, of 627 eV, are the defaults of the DFT code."]}, "run_times": {"this_property": ["r²SCAN single point (12 atoms, 320 k-points, spin-polarised): 53 s on 8 vCPUs (Intel Xeon).", "NumPy and SciPy, dipolar sum over the spin density: 8 s on 8 vCPUs (Intel Xeon).", "r²SCAN single point with force-theorem magnetic anisotropy, continued from the converged state, 2 runs (12 atoms, 320 k-points, spin-polarised): 7.3 min (2,560-point k-mesh for the non-self-consistent bands) and 16 min (8,640-point k-mesh for the non-self-consistent bands) on 8 vCPUs (Intel Xeon).", "Together these used 3.2 vCPU-hours."]}}